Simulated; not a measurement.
{"formula": "HfRuIrGa", "space_group": "F-43m", "property": "lattice thermal conductivity", "of": {"temperature_K": 600}, "method": {"name": "the phonons' Boltzmann equation with three-phonon, four-phonon and isotope scattering but none by electrons, and wave-like tunnelling between branches, on forces from r²SCAN", "program": "The DFT code, phono3py 4.13 and FourPhonon 1.3, with our own scripts for the force constants", "known_error": "In our test of r²SCAN near 300 K on 44 crystals that are bonded in three dimensions, it lay typically 13% above single crystals' measured values and 50% above polycrystals', and one in ten was off by a factor of 2. None of those was a metal or a magnet, or held hydrogen."}, "notes": ["The crystal is taken as perfectly ordered, and any mixing of its elements on one kind of site, as in a solid solution, would usually lower the conductivity, and greatly if their masses differ widely.", "The conductivity is a mean over directions, for the perfect lattice as it is at 0 K, whether or not that survives to this temperature.", "The force constants were fitted to the forces in 84 randomly displaced supercells, without the long-range forces of Born charges, which need a gap.", "In r²SCAN the crystal has no gap, or one of under 0.1 eV. Heat that electrons carry, which is most of a good metal's, is left out, and so is their scattering of phonons. In our test, InAs, InSb and black phosphorus, whose calculated gaps are under 0.1 eV, came within 13% of their measured conductivities. Cu, TiC and θ-TaN came within 15% of the lattice's part in published calculations that have that scattering, but W was 4 times as high. Al was about 2 to 3.5 times as high as published even without it. TiN, HfN, TaC and NbC, which were checked for their high values, were 4 to 9 times as high as published lattice parts.", "The strongest bonds set the cubic forces' share, which says little of a loosely held atom.", "The carriers' medians are weighted by the heat that each mode carries, and that of the free path needn't be the product of the other two. These medians follow whichever modes still carry the heat, so more scattering can raise them.", "Branches are counted from the lowest at each wavevector.", "The phonons' mesh has 3,375 wavevectors, and a listed mode's share of the heat is that of all its equivalent wavevectors together. The modes nearest Γ also stand for the longer waves that the mesh misses, so their shares, and those of the lowest frequencies, depend on the mesh. The four-phonon rates are sampled at random, so the lifetime and share of a mode that is scattered mostly that way can be far off.", "Tunnelling between branches is in the conductivity, and is left out of the shares of the heat and of the medians.", "The grains' walls are taken to scatter every phonon.", "The heat capacity and the diffusivity too are the vibrations' alone.", "The supercells' electrons are smeared by 0.2 eV, which weakens any anomaly that comes from the Fermi surface.", "Wavevectors q are in the reciprocal axes of the conventional cell.", "The values leave out spin–orbit coupling."], "structure": {"cell": {"a": 6.254}, "sites": [["Hf", "4a", 0, 0, 0], ["Ru", "4c", 0.25, 0.25, 0.25], ["Ir", "4d", 0.75, 0.75, 0.75], ["Ga", "4b", 0.5, 0.5, 0.5]], "relaxed_in": "r²SCAN", "starting_structure": "a calculated one from the Open Quantum Materials Database"}, "values": {"conductivity_W_per_m_K": 6.6, "isotopically_pure_conductivity_W_per_m_K": 6.7, "conductivity_in_100_nm_grains_W_per_m_K": 5.3, "frequency_below_which_heat_is_carried_in_100_nm_grains_cm-1": {"50%": 98, "90%": 174}, "percent_of_heat_by_the_lowest_three_branches_in_100_nm_grains": 66, "lattice_thermal_diffusivity_mm2_per_s": 2.5, "isochoric_heat_capacity_MJ_per_m3_K": 2.67, "heat_carriers": {"median_free_path_nm": 13, "median_speed_km_per_s": 2.1, "median_lifetime_ps": 6.7, "percent_of_heat_capacity_that_carries_half_the_heat": 4.2}, "frequency_below_which_heat_is_carried_cm-1": {"50%": 90, "90%": 169}, "percent_of_heat_by_frequency_cm-1": {"0 to 20": 5, "20 to 40": 12, "40 to 60": 11, "60 to 80": 13, "80 to 100": 19, "100 to 120": 9, "120 to 140": 4, "140 to 160": 12, "160 to 180": 9, "180 to 200": 3, "over 200": 3}, "percent_of_heat_by_branch": {"1": 21, "2": 20, "3": 30, "4": 3, "5": 7, "6": 5, "7 to 12": 14}, "modes_that_carry_the_most_heat": [{"branch": 3, "at": "q = (1/15, 1/15, 1/15)", "equivalent_wavevectors": 8, "frequency_cm-1": 31, "speed_km_per_s": 5.0, "lifetime_ps": 28, "percent_of_heat": 3.1}, {"branch": 3, "at": "q = (2/15, 0, 0)", "equivalent_wavevectors": 6, "frequency_cm-1": 35, "speed_km_per_s": 4.8, "lifetime_ps": 39, "percent_of_heat": 2.9}, {"branch": 3, "at": "q = (1/5, 1/15, 1/15)", "equivalent_wavevectors": 24, "frequency_cm-1": 58, "speed_km_per_s": 4.7, "lifetime_ps": 11, "percent_of_heat": 2.4}, {"branch": 3, "at": "q = (1/3, 1/5, 1/15)", "equivalent_wavevectors": 48, "frequency_cm-1": 98, "speed_km_per_s": 3.8, "lifetime_ps": 9.1, "percent_of_heat": 2.1}, {"branch": 1, "at": "q = (1/15, 1/15, 1/15)", "equivalent_wavevectors": 8, "frequency_cm-1": 17, "speed_km_per_s": 2.7, "lifetime_ps": 57, "percent_of_heat": 1.8}, {"branch": 2, "at": "q = (1/15, 1/15, 1/15)", "equivalent_wavevectors": 8, "frequency_cm-1": 17, "speed_km_per_s": 2.7, "lifetime_ps": 57, "percent_of_heat": 1.8}, {"branch": 3, "at": "q = (1/3, 1/15, 1/15)", "equivalent_wavevectors": 24, "frequency_cm-1": 87, "speed_km_per_s": 4.0, "lifetime_ps": 12, "percent_of_heat": 1.6}, {"branch": 3, "at": "q = (2/15, 2/15, 0)", "equivalent_wavevectors": 12, "frequency_cm-1": 50, "speed_km_per_s": 4.8, "lifetime_ps": 12, "percent_of_heat": 1.5}], "heat_capacity_weighted_anharmonic_linewidth_percent_of_frequency": 0.91, "cubic_forces_at_classical_thermal_displacements_percent_of_harmonic": 15, "four_phonon_percent_of_heat_carrying_phonons_scattering": 16, "tunnelling_percent_of_conductivity": 2}, "ground_state": {"method": "r²SCAN", "program": "dft", "energy_above_hull_meV_per_atom": 0, "magnetic_order": "none"}, "notes_on_the_results": {"notes": ["The conductivity would be 27% higher without four-phonon scattering, and 1% lower in the relaxation-time approximation.", "Our own correction for the longest sound waves, which phono3py's mesh samples poorly, gives 6% of the conductivity.", "By the fitted force constants, the lowest optical mode at Γ is 169 cm⁻¹, with 55% of its kinetic energy on Ir, 24% on Ga and 20% on Hf; and the lowest mode of the waves that double the cell, at L, is 91 cm⁻¹, moving the atoms mostly across the wavevector, with 47% of its kinetic energy on Ir and 44% on Hf. A mode can be low because its atoms are heavy, so these shares needn't show which atom is held most loosely.", "A separate calculation of its harmonic spectrum, by frozen waves, found no imaginary mode at its own wavevectors."]}, "run_times": {"this_property": ["Drawing of randomly displaced supercells: 1 s on 4 vCPUs (AMD EPYC).", "r²SCAN single point, 80 runs: from 17 s (16 atoms, 96 k-points) to 84 s (32 atoms, 96 k-points) on 16 vCPUs, summing to 42 min.", "r²SCAN single point, 8 runs (16 atoms): from 28 s (4×4×4 k-mesh) to 46 s (72 k-points) on 4 vCPUs (AMD EPYC), summing to 5.0 min.", "phono3py and FourPhonon, phonon Boltzmann transport with three-phonon scattering and randomly sampled four-phonon processes, after a fit of force constants to given forces (4 atoms, 3,375 three-phonon q-points): 75 s on 16 vCPUs (Intel Xeon).", "Together these used 12 vCPU-hours."]}}